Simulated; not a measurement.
{"material": "LaRh₃ on ZnS(110)", "family": "metallic compounds on III–V and II–VI semiconductors", "design": {"semiconductor": "ZnS", "face": "(110)", "contact": "LaRh3"}, "name": "LaRh₃ on ZnS(110)", "semiconductor": "ZnS", "semiconductor_face": "(110)", "contact": "LaRh3", "contact_structure": "relaxed from COD 1539391", "contact_space_group": "R-3m", "spin": "none, so any magnetic order is left out", "terminating_element": null, "segregated_element": null, "method": "Periodic cells of alternating semiconductor and contact, each with two interfaces and its own orientation of the contact, which takes the strain. The learned potential PET-MAD chose each cell's endings and arrangement. Our DFT code then relaxed all but the semiconductor's middle in r²SCAN (PAW, 480 eV). A barrier joins r²SCAN's Fermi level to the bulk's HSE06 band edges through the electrostatic potential in that middle, with spin–orbit coupling in the valence edge. It and the interface energy are means of the cell's two interfaces. The interface energy is against the bulk semiconductor and the strained contact, whose strain energy is the learned potential's, at the chemical potentials given, which are in the middle of any range that is left free, and against the pure element for any added atoms. That with no reservoir has each cell at the potentials that favour it least, of those that the two crystals allow. A relaxation has settled once its forces are under 0.12 eV/Å and the next step promises under 0.03 eV, or once they are under 0.35 eV/Å and two steps have gained under 0.03 eV.", "check_against_measurements": {"summary": "This method failed its comparison with measurements on such contacts. Against 47 published barriers of cleanly laid contacts on III–V crystals, nearly all pure metals and two on an antimony-covered face, it was 0.30 eV off (root mean square), and 0.19 eV too low on average. The difference between two contacts on one crystal was 0.22 eV off, which is worse than the 0.17 eV of predicting none, though the difference between two semiconductors under one metal did beat that. These compounds, the ordered alloys and interface energies are unchecked. So these values are this method's, and aren't known to be a real contact's.", "properties": {}}, "notes": ["every interface is clean and at 0 K; the search lets the outer 3 to 4 Å of each crystal mix, which for a reactive metal can take up most or all of the contact, as that may be only 11 Å thick", "the search is short and can miss the lowest arrangement, and the barriers have no image lowering or band bending", "the k-mesh is shifted to leave out the zone's centre, so states at a band's very edge aren't sampled; a negative barrier means that the Fermi level lies in the band, and its size is rough", "VASP supplied the band edges' small steps from the k-mesh to the true extrema, and the spin–orbit shift", "the comparison with measurements above has no II–VI crystal; in a separate one, electron barriers on ZnS, ZnTe and CdTe were nearly 0.4 eV too low"], "caution": "Some of these results are doubtful; see the notes after them.", "electron_barrier_eV": 0.93, "hole_barrier_eV": 2.43, "hse06_band_gap_eV": 3.36, "interface_energy_J_per_m2": -0.51, "interface_energy_with_no_reservoir_J_per_m2": 0.61, "values_are": "means over the cells", "cells_without_a_result": 0, "barrier_standard_error_eV": 0.14, "barrier_standard_error_is": "from the 0.14 eV by which such a contact's cells usually scatter", "chemical_potentials_against_the_elements_eV": {"Zn": -0.98, "S": -0.98, "La": -1.1, "Rh": -0.37}, "cells": [{"contact_face": "(0001)", "contact_strains_percent": [3.4, 1.3], "area_angstrom2": 102.6, "formula": "La33Rh76S65Zn59", "electron_barrier_eV": 0.93, "hole_barrier_eV": 2.43, "interface_energy_J_per_m2": -0.51, "depth_of_the_deepest_atom_whose_bonding_differs_from_the_bulks_angstrom": 3.9, "k_mesh": [6, 2, 1], "largest_force_eV_per_angstrom": 0.097, "relaxation_settled": true, "thickest_mixed_layer_angstrom": 2.7, "contact_atoms": 109, "contact_atoms_over_3.6_angstrom_from_the_semiconductors": 81, "structure_from_the_learned_potential": {"lattice_angstrom": [[0.0, 5.388, 0.0], [-19.049, 0.0, 0.0], [0.825, 1.561, 44.439]], "species": ["Rh", "Rh", "Rh", "Rh", "Rh", "Rh", "Rh", "Rh", "Rh", "Rh", "Rh", "Rh", "La", "La", "La", "La", "Zn", "Rh", "Rh", "Rh", "Rh", "La", "La", "La", "S", "S", "S", "Zn", "S", "S", "La", "S", "S", "S", "S", "Zn", "Zn", "S", "Zn", "Zn", "Zn", "Zn", "S", "Zn", "Zn", "Zn", "S", "S", "Zn", "S", "S", "S", "S", "S", "S", "S", "Zn", "Zn", "Zn", "Zn", "Zn", "S", "S", "S", "S", "S", "Zn", "Zn", "Zn", "Zn", "Zn", "S", "S", "S", "S", "S", "Zn", "Zn", "Zn", "Zn", "Zn", "S", "S", "S", "S", "S", "Zn", "Zn", "Zn", "Zn", "Zn", "S", "S", "S", "S", "S", "Zn", "Zn", "Zn", "Zn", "Zn", "S", "S", "S", "S", "S", "Zn", "Zn", "Zn", "Zn", "Zn", "S", "S", "S", "S", "S", "Zn", "Zn", "Zn", "Zn", "Zn", "S", "S", "S", "S", "Zn", "Zn", "Zn", "Zn", "S", "Zn", "Zn", "S", "Zn", "Zn", "S", "S", "Zn", "S", "S", "La", "S", "Zn", "Zn", "S", "Zn", "S", "S", "S", "La", "La", "La", "La", "Rh", "Rh", "Rh", "Rh", "La", "La", "La", "La", "Rh", "Rh", "Rh", "Rh", "Rh", "Rh", "Rh", "Rh", "Rh", "Rh", "Rh", "Rh", "Rh", "Rh", "Rh", "Rh", "La", "La", "La", "La", "Rh", "Rh", "Rh", "Rh", "Rh", "Rh", "Rh", "Rh", "Rh", "Rh", "Rh", "Rh", "Rh", "Rh", "Rh", "Rh", "La", "La", "La", "La", "Rh", "Rh", "Rh", "Rh", "La", "La", "La", "La", "Rh", "Rh", "Rh", "Rh", "Rh", "Rh", "Rh", "Rh", "Rh", "Rh", "Rh", "Rh", "Rh", "Rh", "Rh", "Rh", "La", "La", "La", "La", "Rh", "Rh", "Rh", "Rh"], "cartesian_positions_angstrom": [[-14.407, 2.271, -15.885], [-7.278, 3.454, -15.726], [-4.886, 4.935, -15.665], [-16.849, 3.564, -15.797], [-14.476, 4.991, -15.642], [-4.895, 2.258, -15.768], [-9.718, 4.904, -15.522], [-0.152, 4.954, -15.59], [-9.698, 2.222, -15.681], [-12.088, 0.983, -15.648], [-2.508, 0.968, -15.639], [-0.151, 2.237, -15.674], [-7.256, 0.606, -14.436], [-2.58, 3.771, -14.36], [-12.122, 3.843, -14.213], [-16.799, 0.74, -14.152], [-15.28, 3.354, -13.718], [-13.828, 1.244, -13.464], [-4.223, 1.104, -13.446], [-8.74, 3.28, -13.407], [-18.085, 3.454, -13.415], [-1.232, 1.237, -12.435], [-10.055, 1.348, -12.383], [-5.603, 2.848, -12.288], [-14.719, 5.137, -11.911], [-7.723, 4.777, -11.824], [-3.675, 4.856, -11.812], [-13.219, 2.66, -11.533], [-0.402, 4.013, -11.528], [-11.307, 4.064, -11.409], [-16.736, 3.496, -11.003], [-17.204, 1.083, -9.555], [-5.742, 1.491, -9.605], [-1.897, 1.418, -9.552], [-9.551, 1.412, -9.508], [-3.859, 5.541, -9.552], [-7.639, 5.505, -9.542], [-13.176, 1.541, -9.434], [-14.971, 0.218, -9.507], [-11.366, 5.363, -9.449], [-0.246, 5.265, -9.395], [-17.155, 2.552, -7.613], [-15.26, 4.011, -7.762], [-5.728, 2.727, -7.652], [-1.964, 2.683, -7.611], [-9.508, 2.735, -7.62], [-3.814, 4.089, -7.707], [-7.613, 4.092, -7.683], [-13.278, 2.765, -7.501], [-19.033, 3.932, -7.577], [-11.412, 4.094, -7.537], [-13.362, 1.331, -5.7], [-9.498, 1.382, -5.716], [-5.71, 1.374, -5.742], [-1.916, 1.332, -5.724], [-17.134, 1.296, -5.703], [-11.391, 0.057, -5.66], [-7.607, 0.002, -5.73], [-3.837, -0.015, -5.736], [-0.022, -0.015, -5.702], [-15.238, -0.053, -5.74], [-11.43, 4.041, -3.81], [-7.62, 4.041, -3.81], [-3.81, 4.041, -3.81], [0.0, 4.041, -3.81], [-15.24, 4.041, -3.81], [-9.525, 2.694, -3.81], [-5.715, 2.694, -3.81], [-1.905, 2.694, -3.81], [-17.144, 2.694, -3.81], [-13.335, 2.694, -3.81], [-9.525, 1.347, -1.905], [-5.715, 1.347, -1.905], [-1.905, 1.347, -1.905], [-17.144, 1.347, -1.905], [-13.335, 1.347, -1.905], [-7.62, 0.0, -1.905], [-3.81, 0.0, -1.905], [0.0, 0.0, -1.905], [-15.24, 0.0, -1.905], [-11.43, 0.0, -1.905], [-7.62, 4.041, 0.0], [-3.81, 4.041, 0.0], [0.0, 4.041, 0.0], [-15.24, 4.041, 0.0], [-11.43, 4.041, 0.0], [-5.715, 2.694, 0.0], [-1.905, 2.694, 0.0], [-17.144, 2.694, 0.0], [-13.335, 2.694, 0.0], [-9.525, 2.694, 0.0], [-5.715, 1.347, 1.905], [-1.905, 1.347, 1.905], [-17.144, 1.347, 1.905], [-13.335, 1.347, 1.905], [-9.525, 1.347, 1.905], [-3.81, 0.0, 1.905], [0.0, 0.0, 1.905], [-15.24, 0.0, 1.905], [-11.43, 0.0, 1.905], [-7.62, 0.0, 1.905], [-3.81, 4.041, 3.81], [0.0, 4.041, 3.81], [-15.24, 4.041, 3.81], [-11.43, 4.041, 3.81], [-7.62, 4.041, 3.81], [-1.905, 2.694, 3.81], [-17.144, 2.694, 3.81], [-13.335, 2.694, 3.81], [-9.525, 2.694, 3.81], [-5.715, 2.694, 3.81], [-1.913, 1.337, 5.713], [-17.15, 1.317, 5.703], [-13.346, 1.322, 5.721], [-9.502, 1.343, 5.729], [-5.711, 1.403, 5.762], [-0.015, -0.016, 5.72], [-15.24, -0.025, 5.704], [-11.439, 0.019, 5.671], [-7.579, 0.019, 5.71], [-3.821, 0.005, 5.724], [-11.491, 3.986, 7.524], [-15.202, 3.929, 7.565], [-0.035, 3.996, 7.622], [-3.79, 4.072, 7.672], [-17.163, 2.704, 7.567], [-9.478, 2.8, 7.512], [-1.938, 2.653, 7.619], [-5.706, 2.774, 7.66], [-7.606, 4.206, 7.738], [-13.337, 2.539, 7.688], [-15.286, 5.265, 9.398], [-17.173, 1.246, 9.378], [-0.077, 5.386, 9.451], [-3.585, 5.29, 9.65], [-5.531, 1.324, 9.549], [-1.868, 1.438, 9.584], [-7.606, 0.329, 9.606], [-13.371, 1.205, 9.693], [-9.416, 1.935, 9.677], [-10.867, 4.937, 10.089], [-15.9, 4.03, 11.374], [-14.13, 2.423, 11.537], [-5.602, 2.463, 11.546], [-3.389, 3.987, 11.637], [-16.75, 1.147, 11.651], [-8.394, 4.894, 11.718], [-0.107, 4.884, 11.817], [-11.928, 3.461, 12.13], [-0.908, 2.202, 12.33], [-9.19, 2.213, 12.737], [-5.527, 5.139, 13.147], [-14.193, 5.174, 13.28], [-15.8, 2.423, 13.487], [-2.055, 5.095, 13.413], [-6.649, 2.387, 13.751], [-11.316, 5.03, 13.784], [-17.74, 4.992, 14.348], [-3.562, 2.456, 14.547], [-8.356, 4.976, 14.826], [-12.722, 2.408, 14.738], [-1.036, 1.076, 15.562], [-3.428, 5.137, 15.752], [-5.83, 1.044, 15.959], [-17.675, 2.396, 15.759], [-15.345, 1.06, 15.724], [-1.05, 3.759, 15.765], [-15.281, 3.765, 15.903], [-10.501, 1.102, 15.836], [-8.17, 2.403, 16.037], [-5.788, 3.768, 15.99], [-10.53, 3.784, 16.147], [-12.888, 5.111, 16.097], [-14.631, 5.317, 17.979], [-9.81, 2.26, 18.117], [-4.9, 5.171, 18.01], [-0.271, 2.307, 17.817], [-12.972, 2.567, 18.187], [-8.06, 5.079, 18.248], [-3.362, 2.51, 18.056], [-17.74, 5.023, 17.911], [-16.083, 2.269, 17.936], [-11.195, 5.377, 18.114], [-6.54, 2.384, 18.084], [-1.8, 5.27, 17.861], [-12.933, 5.158, 20.081], [-8.129, 2.454, 20.171], [-3.333, 5.14, 20.1], [-17.696, 2.457, 19.989], [-15.296, 1.142, 20.187], [-10.525, 3.813, 20.144], [-5.738, 1.089, 20.187], [-0.989, 3.797, 19.953], [-15.316, 3.802, 20.026], [-10.54, 1.102, 20.352], [-5.737, 3.79, 20.141], [-0.992, 1.1, 20.065], [-12.904, 2.484, 21.652], [-8.119, 5.163, 21.704], [-3.329, 2.458, 21.577], [-17.656, 5.156, 21.496], [-14.492, 5.085, 22.305], [-9.673, 2.558, 22.396], [-4.89, 5.117, 22.341], [-0.18, 2.5, 22.252], [-16.074, 2.473, 23.052], [-11.28, 5.175, 23.126], [-6.47, 2.475, 23.061], [-1.719, 5.159, 23.022], [-13.646, 1.16, 24.379], [-8.854, 3.809, 24.667], [-4.085, 1.151, 24.453], [-18.398, 3.813, 24.54], [-13.639, 3.824, 24.582], [-8.838, 1.115, 24.489], [-4.091, 3.832, 24.587], [-18.401, 1.123, 24.434], [-16.026, 5.162, 24.556], [-11.226, 2.486, 24.59], [-6.484, 5.168, 24.562], [-1.712, 2.472, 24.518], [-12.848, 2.273, 26.608], [-8.106, 5.314, 26.699], [-3.274, 2.366, 26.639], [-17.7, 5.274, 26.636], [-11.206, 5.004, 26.674], [-6.47, 2.607, 26.546], [-1.722, 5.055, 26.558], [-16.041, 2.579, 26.642], [-14.359, 5.37, 26.589], [-9.628, 2.264, 26.727], [-4.876, 5.304, 26.648], [-0.114, 2.36, 26.681]]}, "structure_relaxed_in_r2scan": {"lattice_angstrom": [[0.0, 5.388, 0.0], [-19.049, 0.0, 0.0], [0.758, 1.525, 44.586]], "species": ["Rh", "Rh", "Rh", "Rh", "Rh", "Rh", "Rh", "Rh", "Rh", "Rh", "Rh", "Rh", "La", "La", "La", "La", "Zn", "Rh", "Rh", "Rh", "Rh", "La", "La", "La", "S", "S", "S", "Zn", "S", "S", "La", "S", "S", "S", "S", "Zn", "Zn", "S", "Zn", "Zn", "Zn", "Zn", "S", "Zn", "Zn", "Zn", "S", "S", "Zn", "S", "S", "S", "S", "S", "S", "S", "Zn", "Zn", "Zn", "Zn", "Zn", "S", "S", "S", "S", "S", "Zn", "Zn", "Zn", "Zn", "Zn", "S", "S", "S", "S", "S", "Zn", "Zn", "Zn", "Zn", "Zn", "S", "S", "S", "S", "S", "Zn", "Zn", "Zn", "Zn", "Zn", "S", "S", "S", "S", "S", "Zn", "Zn", "Zn", "Zn", "Zn", "S", "S", "S", "S", "S", "Zn", "Zn", "Zn", "Zn", "Zn", "S", "S", "S", "S", "S", "Zn", "Zn", "Zn", "Zn", "Zn", "S", "S", "S", "S", "Zn", "Zn", "Zn", "Zn", "S", "Zn", "Zn", "S", "Zn", "Zn", "S", "S", "Zn", "S", "S", "La", "S", "Zn", "Zn", "S", "Zn", "S", "S", "S", "La", "La", "La", "La", "Rh", "Rh", "Rh", "Rh", "La", "La", "La", "La", "Rh", "Rh", "Rh", "Rh", "Rh", "Rh", "Rh", "Rh", "Rh", "Rh", "Rh", "Rh", "Rh", "Rh", "Rh", "Rh", "La", "La", "La", "La", "Rh", "Rh", "Rh", "Rh", "Rh", "Rh", "Rh", "Rh", "Rh", "Rh", "Rh", "Rh", "Rh", "Rh", "Rh", "Rh", "La", "La", "La", "La", "Rh", "Rh", "Rh", "Rh", "La", "La", "La", "La", "Rh", "Rh", "Rh", "Rh", "Rh", "Rh", "Rh", "Rh", "Rh", "Rh", "Rh", "Rh", "Rh", "Rh", "Rh", "Rh", "La", "La", "La", "La", "Rh", "Rh", "Rh", "Rh"], "cartesian_positions_angstrom": [[-14.376, 2.302, -15.868], [-7.252, 3.469, -15.692], [-4.851, 4.949, -15.793], [-16.854, 3.608, -15.817], [-14.426, 5.037, -15.722], [-4.873, 2.266, -15.783], [-9.649, 4.934, -15.672], [-0.146, 4.949, -15.732], [-9.663, 2.252, -15.731], [-12.061, 1.005, -15.616], [-2.496, 0.966, -15.666], [-0.147, 2.253, -15.642], [-7.24, 0.597, -14.412], [-2.58, 3.766, -14.343], [-12.071, 3.883, -14.214], [-16.801, 0.829, -14.196], [-15.251, 3.466, -13.766], [-13.906, 1.253, -13.482], [-4.213, 1.089, -13.481], [-8.759, 3.254, -13.426], [-18.106, 3.574, -13.428], [-1.246, 1.21, -12.462], [-10.042, 1.432, -12.354], [-5.612, 2.798, -12.251], [-14.753, 5.138, -11.916], [-7.752, 4.788, -11.824], [-3.715, 4.857, -11.822], [-13.313, 2.68, -11.551], [-0.476, 3.972, -11.537], [-11.364, 4.062, -11.392], [-16.791, 3.52, -11.045], [-17.217, 1.089, -9.536], [-5.748, 1.453, -9.579], [-1.913, 1.389, -9.531], [-9.56, 1.392, -9.462], [-3.856, 5.501, -9.565], [-7.656, 5.481, -9.562], [-13.198, 1.531, -9.453], [-14.997, 0.201, -9.516], [-11.386, 5.346, -9.452], [-0.25, 5.239, -9.438], [-17.149, 2.553, -7.63], [-15.258, 4.019, -7.73], [-5.733, 2.709, -7.652], [-1.957, 2.668, -7.617], [-9.517, 2.735, -7.611], [-3.819, 4.063, -7.687], [-7.617, 4.08, -7.67], [-13.294, 2.755, -7.521], [-19.039, 3.934, -7.58], [-11.422, 4.083, -7.526], [-13.36, 1.334, -5.692], [-9.501, 1.374, -5.701], [-5.712, 1.363, -5.727], [-1.916, 1.326, -5.71], [-17.138, 1.307, -5.702], [-11.401, 0.058, -5.668], [-7.609, -0.001, -5.739], [-3.834, -0.019, -5.746], [-0.018, -0.016, -5.719], [-15.241, -0.05, -5.749], [-11.43, 4.041, -3.81], [-7.62, 4.041, -3.81], [-3.81, 4.041, -3.81], [0.0, 4.041, -3.81], [-15.24, 4.041, -3.81], [-9.525, 2.694, -3.81], [-5.715, 2.694, -3.81], [-1.905, 2.694, -3.81], [-17.144, 2.694, -3.81], [-13.335, 2.694, -3.81], [-9.525, 1.347, -1.905], [-5.715, 1.347, -1.905], [-1.905, 1.347, -1.905], [-17.144, 1.347, -1.905], [-13.335, 1.347, -1.905], [-7.62, 0.0, -1.905], [-3.81, 0.0, -1.905], [0.0, 0.0, -1.905], [-15.24, 0.0, -1.905], [-11.43, 0.0, -1.905], [-7.62, 4.041, 0.0], [-3.81, 4.041, 0.0], [0.0, 4.041, 0.0], [-15.24, 4.041, 0.0], [-11.43, 4.041, 0.0], [-5.715, 2.694, 0.0], [-1.905, 2.694, 0.0], [-17.144, 2.694, 0.0], [-13.335, 2.694, 0.0], [-9.525, 2.694, 0.0], [-5.715, 1.347, 1.905], [-1.905, 1.347, 1.905], [-17.144, 1.347, 1.905], [-13.335, 1.347, 1.905], [-9.525, 1.347, 1.905], [-3.81, 0.0, 1.905], [0.0, 0.0, 1.905], [-15.24, 0.0, 1.905], [-11.43, 0.0, 1.905], [-7.62, 0.0, 1.905], [-3.81, 4.041, 3.81], [0.0, 4.041, 3.81], [-15.24, 4.041, 3.81], [-11.43, 4.041, 3.81], [-7.62, 4.041, 3.81], [-1.905, 2.694, 3.81], [-17.144, 2.694, 3.81], [-13.335, 2.694, 3.81], [-9.525, 2.694, 3.81], [-5.715, 2.694, 3.81], [-1.908, 1.339, 5.703], [-17.151, 1.337, 5.7], [-13.341, 1.341, 5.706], [-9.503, 1.35, 5.718], [-5.7, 1.394, 5.746], [-0.006, -0.008, 5.726], [-15.242, 0.004, 5.69], [-11.442, 0.03, 5.678], [-7.576, 0.022, 5.712], [-3.809, -0.001, 5.736], [-11.475, 4.016, 7.522], [-15.205, 3.977, 7.528], [-0.027, 4.014, 7.62], [-3.776, 4.052, 7.661], [-17.151, 2.73, 7.586], [-9.495, 2.808, 7.512], [-1.916, 2.646, 7.629], [-5.688, 2.75, 7.667], [-7.587, 4.178, 7.7], [-13.334, 2.591, 7.676], [-15.272, 5.328, 9.372], [-17.184, 1.308, 9.396], [-0.038, 5.386, 9.48], [-3.566, 5.256, 9.665], [-5.523, 1.297, 9.538], [-1.863, 1.407, 9.566], [-7.59, 0.293, 9.562], [-13.365, 1.29, 9.637], [-9.365, 1.912, 9.637], [-10.934, 5.006, 10.12], [-15.796, 4.081, 11.256], [-14.182, 2.388, 11.584], [-5.687, 2.413, 11.538], [-3.335, 3.991, 11.666], [-16.668, 1.195, 11.672], [-8.361, 4.877, 11.655], [-0.049, 4.875, 11.822], [-11.898, 3.48, 12.144], [-0.934, 2.181, 12.304], [-9.153, 2.21, 12.662], [-5.492, 5.071, 13.185], [-14.207, 5.091, 13.35], [-15.746, 2.234, 13.662], [-2.02, 5.136, 13.42], [-6.606, 2.361, 13.78], [-11.254, 5.044, 13.82], [-17.741, 4.946, 14.357], [-3.564, 2.442, 14.505], [-8.365, 5.005, 14.745], [-12.633, 2.337, 14.696], [-1.03, 1.014, 15.723], [-3.4, 5.115, 15.751], [-5.775, 1.056, 16.045], [-17.634, 2.321, 15.81], [-15.303, 1.021, 15.973], [-1.059, 3.712, 15.747], [-15.287, 3.684, 15.894], [-10.493, 1.003, 16.075], [-8.163, 2.36, 15.991], [-5.801, 3.757, 16.035], [-10.518, 3.693, 16.12], [-12.876, 5.042, 16.129], [-14.567, 5.019, 18.054], [-9.638, 2.384, 18.167], [-4.791, 5.081, 18.024], [-0.227, 2.403, 17.848], [-12.924, 2.339, 18.203], [-8.099, 5.108, 18.257], [-3.348, 2.388, 18.065], [-17.708, 5.11, 17.974], [-16.116, 2.46, 18.049], [-11.235, 5.094, 18.216], [-6.674, 2.411, 18.144], [-1.907, 5.108, 17.93], [-12.947, 5.085, 20.192], [-8.118, 2.387, 20.313], [-3.335, 5.101, 20.18], [-17.72, 2.402, 20.06], [-15.316, 1.051, 20.154], [-10.522, 3.71, 20.293], [-5.691, 1.045, 20.156], [-0.98, 3.75, 20.032], [-15.308, 3.748, 20.212], [-10.495, 1.055, 20.307], [-5.709, 3.76, 20.181], [-0.981, 1.068, 20.022], [-12.92, 2.41, 21.736], [-8.099, 5.112, 21.779], [-3.33, 2.428, 21.657], [-17.694, 5.117, 21.613], [-14.51, 5.104, 22.41], [-9.671, 2.443, 22.496], [-4.908, 5.135, 22.394], [-0.215, 2.418, 22.324], [-16.108, 2.438, 23.108], [-11.297, 5.11, 23.177], [-6.486, 2.44, 23.126], [-1.758, 5.135, 23.089], [-13.708, 1.127, 24.573], [-8.917, 3.744, 24.727], [-4.144, 1.107, 24.622], [-18.453, 3.783, 24.569], [-13.691, 3.813, 24.657], [-8.913, 1.084, 24.702], [-4.157, 3.819, 24.648], [-18.458, 1.116, 24.642], [-16.05, 5.162, 24.668], [-11.266, 2.426, 24.639], [-6.525, 5.142, 24.59], [-1.744, 2.451, 24.6], [-12.79, 2.377, 26.719], [-8.024, 5.122, 26.766], [-3.268, 2.468, 26.711], [-17.72, 5.076, 26.729], [-11.241, 5.087, 26.759], [-6.522, 2.469, 26.68], [-1.786, 5.159, 26.681], [-16.063, 2.48, 26.716], [-14.437, 5.273, 26.743], [-9.802, 2.357, 26.844], [-5.036, 5.192, 26.752], [-0.207, 2.515, 26.799]]}}], "notes_on_the_results": {"notes": ["in cell 1 the two interfaces together are rich in the semiconductor's anions, as the search could choose among a face's endings and add atoms; a real contact with fewer to draw on could have another barrier", "in its cell the two crystals have mixed, so the interface isn't abrupt: the barrier there is that of the mixed layer found, and not of the contact's own crystal and face, and the interface energy includes the heat of that reaction, as far as this thin cell and short search let it go", "the search could add or remove atoms at the chemical potentials given, as if from a reservoir, and the interface energy includes what that gained; had the two crystals been their only source, with pure elements left over, the same cells would give 0.61 J/m², or less if those elements reacted in turn", "the calculated gap is 0.2 to 0.4 eV narrower than the measured one"]}, "run_times": ["structure search with the learned potential PET-MAD, 3 runs (207 to 233 atoms): 742 to 1,241 s each on 16 vCPUs (AMD EPYC).", "r²SCAN relaxation in our DFT code (233 atoms): 1,158 s on 60 vCPUs (AMD EPYC).", "r²SCAN single point in our DFT code (233 atoms): 1,813 s on 60 vCPUs (AMD EPYC)."]}